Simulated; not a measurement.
{"formula": "ZrS3", "space_group": "P2_1/m", "property": "self-trapping of a carrier as a small polaron", "of": {"carrier": "electron"}, "method": {"name": "r²SCAN+rVV10 supercell at one k-point, searched from several distortions in PBEsol, with the carrier's self-interaction avoided by taking its energy from an orbital of the distorted, neutral cell and its forces from a run with a twentieth of it, and corrected for the cell's size", "program": "VASP 6.6.1, with our DFT code for the permittivities, and pydefect 0.10.1 for the correction", "known_error": "In 34 cases in oxides and halides, of which only three were free holes, it agreed with measurement on whether a carrier traps itself."}, "notes": ["A starting distortion around a single atom was calculated for Zr, and for no other element.", "The remaining notes are on the crystal's structure and ground state.", "The gap in r²SCAN+rVV10 is typically 20 to 30% too narrow, by our tests."], "structure": {"cell": {"a": 5.147, "b": 3.637, "c": 9.014, "beta": 97.38}, "sites": [["Zr", "2e", 0.2153, 0.25, 0.3453], ["S", "2e", 0.0274, 0.25, 0.8285], ["S", "2e", 0.626, 0.25, 0.8317], ["S", "2e", 0.7375, 0.25, 0.4456]], "relaxed_in": "r²SCAN+rVV10", "starting_structure": "a calculated one from the Materials Project"}, "values": {"trapping_energy_eV": 0.0}, "ground_state": {"method": "r²SCAN+rVV10", "program": "our DFT code", "energy_above_hull_meV_per_atom": 0, "magnetic_order": "none"}, "notes_on_the_results": {"notes": ["The supercell has 48 atoms, and its images lie 9.8 Å apart. In that cell, at one mean-value k-point, away from Γ, VASP relaxed two starting distortions with PBEsol, and then with r²SCAN+rVV10 the lowest that stayed localised and the likeliest that didn't. In r²SCAN+rVV10, at that k-point, the undistorted cell's lowest empty orbital is 89% on Zr and 11% on S, counting only what lies within spheres about the atoms, which would miss much of it if it is s-like. The electron's level is the energy of the lowest empty orbital of the distorted, neutral cell.", "A localised electron is only metastable, and costs 0.09 eV more than a free one at the conduction-band bottom. So the trapping energy is given as 0, though that cost is within this method's error. Its level lies 0.82 eV below that edge, and the distortion costs 0.91 eV.", "26% of its orbital is on one S, with 59% in all on three more S, up to 5.1 Å away. The first S's bond to S, of 2.06 Å, lengthens by 0.31 Å, and its 2 bonds to Zr, of 2.61 Å, shorten by 0.04 Å. The S moves 0.22 Å relative to those neighbours. Another bond of 2.06 Å, between two S, lengthens by 0.18 Å.", "These energies already include pydefect's correction for the cell's small size, mostly for the ions' polarisation beyond it. It lowers the electron's energy by 0.09 eV and deepens its level by 0.17 eV, but those parts depend on the supercell, and only the totals belong to the crystal. The correction uses a high-frequency permittivity of 5.4 to 8.3 by axis, and a static permittivity of 6.0 to 15.4 by axis."]}, "run_times": {"this_property": ["Our DFT code, r²SCAN single point, 2 runs (8 atoms): 8 s (60 k-points) and 21 s (210 k-points) on 4 vCPUs (Intel Xeon).", "Our DFT code, r²SCAN single point with band energies, 3 runs (8 atoms, 60 k-points): from 9 s (bands at 125 k-points) to 17 s (bands at 38 k-points) on 4 vCPUs (Intel Xeon), summing to 38 s.", "Our DFT code, r²SCAN DFPT Γ-point phonons, permittivity and Born charges with their ground state (8 atoms, 96 k-points, 96-point k-mesh for the density and further k-points of its own for the field's response): 16 s on 16 vCPUs (AMD EPYC).", "pydefect, finite-size charge corrections, 2 runs: 3 s each on 4 vCPUs (AMD EPYC)."]}}